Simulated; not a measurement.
{"formula": "CaMg2Pd4Sn", "space_group": "R-3m", "property": "optical response and colour of a metal", "method": {"name": "r²SCAN", "program": "dft", "known_error": "In our tests on 21 metals, its reflectance near 633 nm missed the measured one by 4 percentage points in the median, but by 19 to 28 in copper, TiN and AuAl₂, and in an earlier test by 38 in VN."}, "notes": ["The spectrum is that of independent particles, without local fields or spin–orbit coupling. The free electrons' damping isn't calculated, but taken as 0.1 eV. The transitions between bands are smeared by 0.1 eV, and their lifetimes, which would smooth peaks and dips, are left out.", "A reflectance is a flat surface's at normal incidence, and the colour is that of its mirror reflection in daylight. They and ε are means over polarisations. The film is free-standing and has that mean ε, and the sunlight is AM1.5G. The sphere is far smaller than the wavelength, and a value for a range is a mean over photon energy. The dip is the lowest clear local minimum from 390 to 750 nm, and its place is only rough.", "The lowest plasmon is taken as the first energy at which ε₁ rises through zero with an ε₂ under 2, or under 5 if that zero is sharp. The strongest peak of energy loss can lie far higher. Over 8 eV ε₁ often grazes zero, so the plasmon can be many eV wide, and another zero could have counted. Its energy hasn't been tested against measurement."], "structure": {"cell": {"a": 4.64, "c": 22.69}, "sites": [["Ca", "3a", 0, 0, 0], ["Mg", "6c", 0, 0, 0.25], ["Pd", "6c", 0, 0, 0.1303], ["Pd", "6c", 0, 0, 0.3818], ["Sn", "3b", 0, 0, 0.5]], "relaxed_in": "r²SCAN", "starting_structure": "a calculated one from the Alexandria database"}, "values": {"unscreened_plasma_energy_of_free_electrons_eV": 5.56, "least_unscreened_plasma_energy_over_polarisations_eV": 4.76, "polarisation_of_plasmon_and_onset": "across c", "lowest_plasmon_eV": 12.08, "interband_onset_eV": null, "reflectance_percent": {"450 nm": 42, "550 nm": 49, "633 nm": 59, "650 nm": 60}, "permittivity_at_633_nm": {"ε1": -6.5, "ε2": 11}, "dip_in_reflectance": {"wavelength_nm": 450, "reflectance_percent": 42}, "interband_ε2": {"0.5 eV": 42, "0.75 eV": 36, "1 eV": 24, "1.25 eV": 22, "1.5 eV": 15, "2 eV": 11, "3 eV": 9.6, "5 eV": 4.9}, "plasmonic_quality_−ε1/ε2_at_633_nm": 0.57, "colour_CIELAB": {"L*": 77, "a*": 2, "b*": 8, "C*": 8}, "sunlight_absorbed_by_an_opaque_piece_percent": 36, "daylight_through_a_10_nm_film_percent": 38, "width_of_hyperbolic_range_eV": 0.0, "absorption_of_a_small_sphere_in_water_um2_per_um3": {"400 to 700 nm": 26, "700 to 1350 nm": 5.3}, "mean_interband_ε2_from_800_to_2500_nm": 27}, "ground_state": {"method": "r²SCAN", "program": "dft", "energy_above_hull_meV_per_atom": 94, "magnetic_order": "none"}, "notes_on_the_results": {"notes": ["The free electrons' plasma energy is 5.56 eV (5.9 across c and 4.8 along c). The plasmon is given for light polarised across c, where the crystal conducts best. That polarisation's ε₁ first rises through zero at 2.65 eV, but with an ε₂ of 7.4 that is too damped to count as a plasmon. The lowest zero that is sharp, or has little loss, is the plasmon at 12.08 eV.", "Up to 8 eV, the mean ε₂ of the transitions between bands has a local peak of 4.7 at 6.9 eV. For light polarised across c, the ε₂ of the transitions between bands is already over 1 at 0.3 eV, the lowest energy that is looked at, so no onset is given. A clear window, in which it stays under 1 just above the plasmon, is looked for only where the plasmon lies under 5 eV.", "At 633 nm, depending on the polarisation, it reflects 56% across c and 64% along c, a contrast of 8 points.", "The absorption of a small sphere of it in water has no strong, clear peak between 0.5 and 5 eV, but rises to 71 μm² per μm³ by 5 eV. The sphere's plasmon needs ε₁ near −3.5 and a small ε₂.", "From 4.87 eV to 5.40 eV, ε₁ is negative for one polarisation and positive for another, and that is the widest of several such stretches. But to count as hyperbolic it has to be larger in size than ε₂ in both, and no such range is 0.05 eV wide. Within that stretch it comes nearest at 5.20 eV, where ε is 0.44 + 5.0i across c and −0.83 + 4.8i along c."]}, "run_times": {"this_property": ["r²SCAN single point with independent-particle optics (8 atoms, 500 k-points, 127 bands, k·p interpolation between the k-points): 90 s on 4 vCPUs (Intel Xeon)."]}}